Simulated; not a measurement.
{"formula": "Ti4Bi2N", "space_group": "I4/mmm", "property": "plasma frequency and Fermi velocity", "method": {"name": "r²SCAN", "program": "The DFT code and BoltzTraP2 26.3.1", "known_error": "In our tests on 28 metals, its plasma frequencies missed the measured ones by 13% in the median and were mostly too high, most of all in the magnets Fe and FeSn, at 1.7 and 2.6 times the measured."}, "notes": ["BoltzTraP2 interpolated the bands from 216 irreducible k-points. The sums over the Fermi surface are at 300 K, without spin–orbit coupling. The plasma frequency is Drude's, unscreened. All electrons are taken to have one mean free path λ, which isn't calculated. Correlations that make electrons heavier are left out.", "These are the figures of the magnetic order that is given, and can change much with that order.", "The remaining notes are on the crystal's structure and ground state.", "r²SCAN can give a metal moments that are too large, or that the real one lacks, and can choose the wrong order."], "values": {"plasma_frequency_eV": 2.3, "rms_fermi_velocity_1e5_m_per_s": 2.68, "resistivity_times_mean_free_path_1e-16_ohm_m2": 26.9, "lowest_plasma_frequency_eV": 1.01, "highest_plasma_frequency_eV": 2.73, "resistivity_times_mean_free_path_along_best_axis_1e-16_ohm_m2": 19.4, "resistivity_times_mean_free_path_along_worst_axis_1e-16_ohm_m2": 117}, "structure": {"cell": {"a": 4.255, "c": 14.291}, "sites": [["Ti", "4c", 0, 0.5, 0], ["Ti", "4e", 0, 0, 0.1389], ["Bi", "4e", 0, 0, 0.3502], ["N", "2a", 0, 0, 0]], "relaxed_in": "r²SCAN", "starting_structure": "a calculated one from the Alexandria database"}, "ground_state": {"method": "r²SCAN", "program": "dft", "energy_above_hull_meV_per_atom": 68, "magnetic_order": "antiferromagnetic"}, "notes_on_the_results": {"notes": ["The plasma frequency is 2.73 eV in the ab plane and 1.01 along c, with a root mean square of 2.30. On their own k-mesh, these sums have 0.52 states per eV and atom at the Fermi level.", "The resistivity times λ is 19.4 × 10⁻¹⁶ Ω m² in the ab plane and 117 along c, with a harmonic mean of 26.9."]}, "run_times": {"this_property": ["r²SCAN single point with band energies, 5 runs (14 atoms, 392 k-points, spin-polarised): from 33 s (bands at 90 k-points) to 3.8 min (bands at 320 k-points) on 16 vCPUs, summing to 9.0 min.", "BoltzTraP2, band interpolation and Boltzmann transport, 3 runs (14 atoms, 22 bands): from 4 s (44 irreducible k-points) to 6 s (216 irreducible k-points) on 4 vCPUs (AMD EPYC), summing to 14 s.", "Together these used 2.4 vCPU-hours."]}}